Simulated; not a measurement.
{"formula": "VO", "space_group": "Pmmn", "property": "relaxed structure and ground state", "method": {"name": "PBE", "program": "VASP 6.6.1", "in_general": "The crystal is relaxed with density functional theory in VASP, a plane-wave PAW code, using PBE, a GGA functional, with spin. DFT starts from a learned potential's guess (PET-MAD or PET-OMat) where that lies near the starting structure, and from the starting structure too where the guess goes far. A few collinear magnetic orders are tried wherever a moment survives, and the relaxation keeps the starting symmetry unless such an order lowers it. All this is at 0 K, for perfectly ordered crystals, without zero-point energy, spin–orbit coupling, a Hubbard U or long-range dispersion forces. VASP gives the energies, forces and stresses, and our own optimiser moves the atoms and the cell, with the stress corrected for the finite cutoff.", "caveats": ["Real VO has many of both its V and its O sites empty. This is the ideal structure, with none empty."]}, "caution": "Some of these results are doubtful; see the notes after them.", "values": {"volume_Å3_per_atom": 9.53, "density_g_per_cm3": 5.83, "formation_energy_eV_per_atom": -1.67, "band_gap_eV": 0.54, "least_direct_gap_eV": 0.8, "magnetic_order": "antiferromagnetic", "net_spin_moment_μB_per_formula_unit": 0.0, "largest_atomic_spin_moment_μB": 1.72}, "structure": {"origin_choice": 2, "cell": {"a": 3.186, "b": 4.182, "c": 2.862}, "sites": [["V", "2a", 0.25, 0.25, 0.1876], ["O", "2b", 0.25, 0.75, 0.3047]], "relaxed_in": "PBE", "starting_structure": "a calculated one from the Materials Project", "before_relaxation": {"space_group": "Fm-3m", "cell": {"a": 4.419}, "sites": [["V", "4a", 0, 0, 0], ["O", "4b", 0.5, 0.5, 0.5]]}}, "notes_on_the_results": {"notes": ["Relaxed VO: space group Pmmn, 4 atoms in the primitive cell, 9.53 Å³ per atom, 5.83 g/cm³", "The crystal began in space group Fm-3m with 2 atoms in the primitive cell, and lost some of that symmetry.", "Neighbours: V has 6 O (2 at 2.12, 2 at 2.13 and 2 at 2.16 Å) and 6 V (4 at 2.84 and 2 at 2.86 Å) [VO₆ octahedron, angles 84 to 97°]. O has 6 V (2 at 2.12, 2 at 2.13 and 2 at 2.16 Å).", "Formation energy: −1.670 eV per atom, from bcc V (space group Im-3m) and O₂ molecules.", "Magnetism: antiferromagnetic, with no net moment. Spins are opposed in all of the V–V pairs at 2.84 Å and in all at 2.86 Å. The spins form (001) layers 1.1 to 1.8 Å apart, two up and two down. In the usual cubic axes of the undistorted crystal, they are (110) layers. The pairs that O bridges at over 140° are V–O–V at 4.18 Å (162°), all parallel; and V–O–V at 4.28 Å (179°), all opposed. The moments within atomic spheres, whose radii are about 0.4 of each atom's shortest bond and so grow with it, are V ±1.72 μB.", "This is the lowest state found from 17 collinear starts. On the structure relaxed from parallel spins, rougher runs with fewer k-points give the states these energies in meV per V, by the share of V–V pairs that are opposed: 2/3 at 3.00 Å and 1/3 at 4.25 Å, −340; 2/3 at 3.00 Å and none at 4.25 Å, −316; 7/12 at 3.00 Å and half at 4.25 Å, −255; this order (half at 3.00 Å and 2/3 at 4.25 Å), −248; half at 3.00 Å and all at 4.25 Å, −194; parallel (1.4 μB on V), 0. With each relaxed and with the full k-points, this state lies 481 meV per V below parallel spins. The order that is lowest in the list was relaxed too, and ended clearly higher. The list leaves out further states, from −165 up.", "The starting symmetry leaves electrons in a partly filled degenerate level, which this order's lower symmetry splits. Parallel spins weren't found with it split alike, so the difference between the two isn't a coupling of spins alone, and isn't counted as one.", "Band gap (PBE): 0.54 eV, indirect. The least direct gap is 0.80 eV. That is in the zone of the magnetic cell, which is twice as large as the crystal's primitive cell and folds its bands."]}, "run_times": {"this_calculation": ["The learned potential PET-OMat, first guess at the structure, which DFT may not use (2 atoms): 6 s on 4 vCPUs (AMD EPYC).", "VASP, PBE single point, 30 runs: from 6 s (2 atoms, 9×9×9 k-mesh, light settings) to 85 s (8 atoms, 280 k-points, spin-polarised) on 16 vCPUs, summing to 13 min.", "The learned potential PET-OMat, finite-difference Hessian to precondition DFT's relaxation, 11 runs: from 8 s (2 atoms) to 13 s (8 atoms) on 4 vCPUs, summing to 1.7 min.", "VASP, PBE relaxation, 11 runs (spin-polarised): from 25 s (2 atoms, 18×18×18 k-mesh, 1 step) to 5.5 min (8 atoms, 270 k-points, 6 steps) on 16 vCPUs, summing to 24 min.", "VASP, PBE single point with band energies (8 atoms, 280 k-points, bands at 337 k-points, spin-polarised): 5.0 min on 16 vCPUs (AMD EPYC).", "Together these used 11 vCPU-hours."]}}